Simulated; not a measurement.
{"formula": "NpO2(IO3)", "space_group": "Pna2_1", "property": "infrared spectrum", "method": {"name": "r²SCAN, from the harmonic vibrations at Γ and the Born charges, with those charges from Berry phases, and with the electronic permittivity in HSE06", "program": "dft", "known_error": "In our tests of r²SCAN on 200 measured infrared and Raman lines of 41 crystals, half of the frequencies were within 1.6% and nine in ten within 7%, soft ones worst, but no intensity was compared with a measurement; none of those tests was on a magnet."}, "notes": ["In our tests HSE06's electronic permittivity was 5% below the measured one in MnO, and 7 to 25% below PBEsol+U's in four oxides.", "By symmetry, the optical modes are 21A2, seen in Raman spectra alone; and 20A1 + 20B1 + 20B2, seen in both Raman and infrared spectra.", "Only a few kinds of bond are examined in naming a mode's motion, so it may also stretch others.", "The lines are at their harmonic, transverse frequencies. Stability away from Γ wasn't calculated. Intensities are areas, averaged over directions and for a mole of the formula as it's written. A relative one has the largest as 100, and is null where symmetry forbids the line. Brackets give the direction of the field that is absorbed. Only the main shares of the kinetic energy are given.", "The values leave out spin–orbit coupling.", "The remaining notes are on the crystal's structure and ground state.", "A partly filled 5f shell has several states in r²SCAN, and a calculation can end in one that is up to 0.1 eV per atom above the lowest, with another gap and another ranking of the magnetic orders.", "The ground state's moments on neptunium are the spins alone, without the orbital moments that spin–orbit coupling brings. The real moments on neptunium, and their order, may be quite different, or they may vanish.", "r²SCAN puts the filled 5f levels of neptunium too high and the empty ones too low, so the real gap may be much wider than r²SCAN's, as it was by 1.5 to 2 eV in our tests of three dioxides.", "With spin–orbit coupling a gap in r²SCAN is usually too narrow, so it needn't be nearer the real one than the gap without.", "r²SCAN can choose the wrong magnetic order, or give one to a crystal that really has none."], "caution": "The crystal's structure or ground state is in some doubt; see the notes after the results.", "structure": {"cell": {"a": 13.911, "b": 6.029, "c": 5.582}, "sites": [["Np", "4a", 0.0296, 0.249, 0], ["I", "4a", 0.2184, 0.509, 0.491], ["O", "4a", 0.0126, 1.0062, 0.1931], ["O", "4a", 0.0459, 0.49, 0.7896], ["O", "4a", 0.141, 0.7395, 0.4189], ["O", "4a", 0.1739, 0.3133, 0.2701], ["O", "4a", 0.176, 0.1012, 0.83]], "relaxed_in": "r²SCAN", "starting_structure": "a measured one from the Crystallography Open Database"}, "values": {"infrared_active_lines": 60, "strongest_line_cm-1": 730, "its_intensity_km_per_mol": 1084, "total_intensity_km_per_mol": 5197, "highest_polar_longitudinal_frequency_cm-1": 874, "lines": [{"frequency_cm-1": 32, "symmetry": "A2", "relative_intensity": null, "raman_active": true, "kinetic_energy": "Np 78%, O 16%"}, {"frequency_cm-1": 38, "symmetry": "B1 (∥ a)", "relative_intensity": 0, "raman_active": true, "kinetic_energy": "Np 77%"}, {"frequency_cm-1": 57, "symmetry": "B2 (∥ b)", "relative_intensity": 0, "raman_active": true, "kinetic_energy": "I 73%, O 25%"}, {"frequency_cm-1": 59, "symmetry": "A1 (∥ c)", "relative_intensity": 0, "raman_active": true, "kinetic_energy": "I 61%, O 23%, Np 16%"}, {"frequency_cm-1": 61, "symmetry": "A2", "relative_intensity": null, "raman_active": true, "kinetic_energy": "O 61%, I 27%"}, {"frequency_cm-1": 66, "symmetry": "A1 (∥ c)", "relative_intensity": 0, "raman_active": true, "kinetic_energy": "I 44%, O 40%, Np 16%"}, {"frequency_cm-1": 68, "symmetry": "B2 (∥ b)", "relative_intensity": 0, "raman_active": true, "kinetic_energy": "Np 50%, I 27%, O 23%"}, {"frequency_cm-1": 80, "symmetry": "A1 (∥ c)", "relative_intensity": 1, "raman_active": true, "kinetic_energy": "O 71%, I 20%"}, {"frequency_cm-1": 84, "symmetry": "B1 (∥ a)", "relative_intensity": 0, "raman_active": true, "kinetic_energy": "I 54%, O 36%"}, {"frequency_cm-1": 93, "symmetry": "A1 (∥ c)", "relative_intensity": 0, "raman_active": true, "kinetic_energy": "Np 44%, O 32%, I 24%"}, {"frequency_cm-1": 96, "symmetry": "A2", "relative_intensity": null, "raman_active": true, "kinetic_energy": "O 68%, I 24%"}, {"frequency_cm-1": 99, "symmetry": "A2", "relative_intensity": null, "raman_active": true, "kinetic_energy": "O 49%, I 26%, Np 24%"}, {"frequency_cm-1": 99, "symmetry": "B2 (∥ b)", "relative_intensity": 1, "raman_active": true, "kinetic_energy": "Np 63%, O 22%, I 15%"}, {"frequency_cm-1": 103, "symmetry": "B2 (∥ b)", "relative_intensity": 0, "raman_active": true, "kinetic_energy": "I 59%, O 35%"}, {"frequency_cm-1": 105, "symmetry": "B1 (∥ a)", "relative_intensity": 1, "raman_active": true, "kinetic_energy": "I 51%, O 39%"}, {"frequency_cm-1": 106, "symmetry": "A2", "relative_intensity": null, "raman_active": true, "kinetic_energy": "I 37%, Np 34%, O 30%"}, {"frequency_cm-1": 114, "symmetry": "A2", "relative_intensity": null, "raman_active": true, "kinetic_energy": "I 45%, Np 31%, O 24%"}, {"frequency_cm-1": 117, "symmetry": "A1 (∥ c)", "relative_intensity": 0, "raman_active": true, "kinetic_energy": "Np 45%, I 30%, O 25%"}, {"frequency_cm-1": 120, "symmetry": "B1 (∥ a)", "relative_intensity": 0, "raman_active": true, "kinetic_energy": "O 53%, Np 24%, I 24%"}, {"frequency_cm-1": 122, "symmetry": "A1 (∥ c)", "relative_intensity": 0, "raman_active": true, "kinetic_energy": "O 62%, Np 32%"}, {"frequency_cm-1": 129, "symmetry": "A2", "relative_intensity": null, "raman_active": true, "kinetic_energy": "I 54%, O 28%, Np 18%"}, {"frequency_cm-1": 137, "symmetry": "B1 (∥ a)", "relative_intensity": 0, "raman_active": true, "kinetic_energy": "O 51%, I 30%, Np 19%"}, {"frequency_cm-1": 138, "symmetry": "B2 (∥ b)", "relative_intensity": 3, "raman_active": true, "kinetic_energy": "Np 45%, O 42%"}, {"frequency_cm-1": 149, "symmetry": "A2", "relative_intensity": null, "raman_active": true, "kinetic_energy": "O 53%, Np 40%"}, {"frequency_cm-1": 152, "symmetry": "B2 (∥ b)", "relative_intensity": 0, "raman_active": true, "kinetic_energy": "O 48%, Np 41%"}, {"frequency_cm-1": 153, "symmetry": "B1 (∥ a)", "relative_intensity": 0, "raman_active": true, "kinetic_energy": "Np 60%, O 24%, I 15%"}, {"frequency_cm-1": 157, "symmetry": "A1 (∥ c)", "relative_intensity": 0, "raman_active": true, "kinetic_energy": "O 47%, Np 35%, I 17%"}, {"frequency_cm-1": 168, "symmetry": "B2 (∥ b)", "relative_intensity": 1, "raman_active": true, "kinetic_energy": "O 84%"}, {"frequency_cm-1": 184, "symmetry": "B1 (∥ a)", "relative_intensity": 0, "raman_active": true, "kinetic_energy": "O 81%"}, {"frequency_cm-1": 190, "symmetry": "A1 (∥ c)", "relative_intensity": 0, "raman_active": true, "kinetic_energy": "O 90%"}, {"frequency_cm-1": 192, "symmetry": "A2", "relative_intensity": null, "raman_active": true, "kinetic_energy": "O 83%"}, {"frequency_cm-1": 195, "symmetry": "B1 (∥ a)", "relative_intensity": 11, "raman_active": true, "kinetic_energy": "O 77%, I 18%"}, {"frequency_cm-1": 198, "symmetry": "B2 (∥ b)", "relative_intensity": 0, "raman_active": true, "kinetic_energy": "O 97%"}, {"frequency_cm-1": 208, "symmetry": "A1 (∥ c)", "relative_intensity": 0, "raman_active": true, "kinetic_energy": "O 92%"}, {"frequency_cm-1": 211, "symmetry": "A2", "relative_intensity": null, "raman_active": true, "kinetic_energy": "O 89%"}, {"frequency_cm-1": 220, "symmetry": "A1 (∥ c)", "relative_intensity": 2, "raman_active": true, "kinetic_energy": "O 94%"}, {"frequency_cm-1": 231, "symmetry": "A2", "relative_intensity": null, "raman_active": true, "kinetic_energy": "O 88%"}, {"frequency_cm-1": 233, "symmetry": "B1 (∥ a)", "relative_intensity": 9, "raman_active": true, "kinetic_energy": "O 92%"}, {"frequency_cm-1": 239, "symmetry": "B2 (∥ b)", "relative_intensity": 0, "raman_active": true, "kinetic_energy": "O 98%"}, {"frequency_cm-1": 243, "symmetry": "A2", "relative_intensity": null, "raman_active": true, "kinetic_energy": "O 85%"}, {"frequency_cm-1": 243, "symmetry": "A1 (∥ c)", "relative_intensity": 9, "raman_active": true, "kinetic_energy": "O 84%, Np 15%"}, {"frequency_cm-1": 259, "symmetry": "B1 (∥ a)", "relative_intensity": 0, "raman_active": true, "kinetic_energy": "O 97%"}, {"frequency_cm-1": 265, "symmetry": "B2 (∥ b)", "relative_intensity": 0, "raman_active": true, "kinetic_energy": "O 95%"}, {"frequency_cm-1": 274, "symmetry": "A2", "relative_intensity": null, "raman_active": true, "kinetic_energy": "O 94%"}, {"frequency_cm-1": 275, "symmetry": "A1 (∥ c)", "relative_intensity": 0, "raman_active": true, "kinetic_energy": "O 93%"}, {"frequency_cm-1": 286, "symmetry": "B1 (∥ a)", "relative_intensity": 19, "raman_active": true, "kinetic_energy": "O 90%"}, {"frequency_cm-1": 294, "symmetry": "B1 (∥ a)", "relative_intensity": 0, "raman_active": true, "kinetic_energy": "O 97%"}, {"frequency_cm-1": 294, "symmetry": "B2 (∥ b)", "relative_intensity": 0, "raman_active": true, "kinetic_energy": "O 98%"}, {"frequency_cm-1": 320, "symmetry": "B2 (∥ b)", "relative_intensity": 2, "raman_active": true, "kinetic_energy": "O 88%"}, {"frequency_cm-1": 332, "symmetry": "A1 (∥ c)", "relative_intensity": 3, "raman_active": true, "kinetic_energy": "O 90%"}, {"frequency_cm-1": 335, "symmetry": "B1 (∥ a)", "relative_intensity": 0, "raman_active": true, "kinetic_energy": "O 90%"}, {"frequency_cm-1": 339, "symmetry": "B2 (∥ b)", "relative_intensity": 8, "raman_active": true, "kinetic_energy": "O 92%"}, {"frequency_cm-1": 340, "symmetry": "A2", "relative_intensity": null, "raman_active": true, "kinetic_energy": "O 93%"}, {"frequency_cm-1": 344, "symmetry": "B2 (∥ b)", "relative_intensity": 3, "raman_active": true, "kinetic_energy": "O 90%"}, {"frequency_cm-1": 348, "symmetry": "A1 (∥ c)", "relative_intensity": 3, "raman_active": true, "kinetic_energy": "O 91%"}, {"frequency_cm-1": 357, "symmetry": "B1 (∥ a)", "relative_intensity": 9, "raman_active": true, "kinetic_energy": "O 96%"}, {"frequency_cm-1": 377, "symmetry": "A2", "relative_intensity": null, "raman_active": true, "kinetic_energy": "O 97%"}, {"frequency_cm-1": 401, "symmetry": "A2", "relative_intensity": null, "raman_active": true, "kinetic_energy": "O 87%"}, {"frequency_cm-1": 405, "symmetry": "B1 (∥ a)", "relative_intensity": 0, "raman_active": true, "kinetic_energy": "O 89%"}, {"frequency_cm-1": 410, "symmetry": "A1 (∥ c)", "relative_intensity": 12, "raman_active": true, "kinetic_energy": "O 91%"}, {"frequency_cm-1": 412, "symmetry": "B2 (∥ b)", "relative_intensity": 0, "raman_active": true, "kinetic_energy": "O 87%"}, {"frequency_cm-1": 603, "symmetry": "A1 (∥ c)", "relative_intensity": 14, "raman_active": true, "kinetic_energy": "O 98%", "motion": "stretches Np–O"}, {"frequency_cm-1": 605, "symmetry": "A2", "relative_intensity": null, "raman_active": true, "kinetic_energy": "O 98%", "motion": "stretches Np–O"}, {"frequency_cm-1": 679, "symmetry": "B2 (∥ b)", "relative_intensity": 47, "raman_active": true, "kinetic_energy": "O 92%", "motion": "stretches Np–O"}, {"frequency_cm-1": 683, "symmetry": "B1 (∥ a)", "relative_intensity": 0, "raman_active": true, "kinetic_energy": "O 91%", "motion": "stretches Np–O"}, {"frequency_cm-1": 724, "symmetry": "A1 (∥ c)", "relative_intensity": 60, "raman_active": true, "kinetic_energy": "O 89%", "motion": "stretches Np–O"}, {"frequency_cm-1": 725, "symmetry": "A2", "relative_intensity": null, "raman_active": true, "kinetic_energy": "O 88%", "motion": "stretches Np–O"}, {"frequency_cm-1": 730, "symmetry": "B2 (∥ b)", "relative_intensity": 100, "raman_active": true, "kinetic_energy": "O 89%", "motion": "stretches I–O and Np–O"}, {"frequency_cm-1": 735, "symmetry": "B1 (∥ a)", "relative_intensity": 15, "raman_active": true, "kinetic_energy": "O 90%", "motion": "stretches I–O and Np–O"}, {"frequency_cm-1": 739, "symmetry": "A1 (∥ c)", "relative_intensity": 40, "raman_active": true, "kinetic_energy": "O 90%", "motion": "stretches I–O"}, {"frequency_cm-1": 739, "symmetry": "B2 (∥ b)", "relative_intensity": 29, "raman_active": true, "kinetic_energy": "O 89%", "motion": "stretches I–O"}, {"frequency_cm-1": 760, "symmetry": "A1 (∥ c)", "relative_intensity": 2, "raman_active": true, "kinetic_energy": "O 88%", "motion": "stretches I–O"}, {"frequency_cm-1": 765, "symmetry": "A2", "relative_intensity": null, "raman_active": true, "kinetic_energy": "O 87%", "motion": "stretches I–O"}, {"frequency_cm-1": 773, "symmetry": "B1 (∥ a)", "relative_intensity": 61, "raman_active": true, "kinetic_energy": "O 87%", "motion": "stretches I–O"}, {"frequency_cm-1": 806, "symmetry": "B2 (∥ b)", "relative_intensity": 2, "raman_active": true, "kinetic_energy": "O 94%", "motion": "stretches I–O"}, {"frequency_cm-1": 806, "symmetry": "B1 (∥ a)", "relative_intensity": 2, "raman_active": true, "kinetic_energy": "O 93%", "motion": "stretches I–O"}, {"frequency_cm-1": 810, "symmetry": "A2", "relative_intensity": null, "raman_active": true, "kinetic_energy": "O 93%", "motion": "stretches I–O"}, {"frequency_cm-1": 810, "symmetry": "A1 (∥ c)", "relative_intensity": 1, "raman_active": true, "kinetic_energy": "O 93%", "motion": "stretches I–O"}, {"frequency_cm-1": 834, "symmetry": "B1 (∥ a)", "relative_intensity": 0, "raman_active": true, "kinetic_energy": "O 94%"}, {"frequency_cm-1": 834, "symmetry": "B2 (∥ b)", "relative_intensity": 2, "raman_active": true, "kinetic_energy": "O 94%", "motion": "stretches Np–O and I–O"}, {"frequency_cm-1": 838, "symmetry": "A2", "relative_intensity": null, "raman_active": true, "kinetic_energy": "O 88%", "motion": "stretches I–O"}]}, "ground_state": {"method": "r²SCAN", "program": "dft", "energy_above_hull_meV_per_atom": 2, "magnetic_order": "ferromagnetic", "kind_of_order_is_decided_in_this_method": false}, "notes_on_the_results": {"notes": ["The Born charges, as means over directions and each element's atoms, are 5.47 for Np, 3.41 for I and −1.78 for O. A line's dipole needn't follow from the mean Born charges, since their principal values run from 4.64 to 6.95 for Np, from 2.42 to 4.35 for I and from −4.52 to −0.60 for O.", "The remaining notes are on the crystal's structure and ground state.", "The magnetic order is undecided, since the lowest states are too close to rank with confidence."]}, "run_times": {"this_property": ["r²SCAN finite-difference Γ-point phonons with their ground state (28 atoms, 32 k-points, spin-polarised): 70 min on 16 vCPUs (Intel Xeon).", "r²SCAN single point with Berry-phase polarisation, 43 runs (28 atoms, 90 k-points, spin-polarised): 5.2 to 46 min each on 16 vCPUs, summing to 12 h.", "HSE06 single point (28 atoms, 12 k-points, spin-polarised): 26 min on 16 vCPUs (Intel Xeon).", "HSE06 DFPT permittivity and Born charges with their ground state (28 atoms, 12 k-points, spin-polarised): 95 min on 32 vCPUs (Intel Xeon).", "Together these used 264 vCPU-hours."]}}